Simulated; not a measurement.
{"formula": "KVO2(IO3)2·H2O", "space_group": "P2_12_12_1", "property": "elastic stiffness", "method": {"name": "r²SCAN, from the stresses under strains of about 1% with the atoms relaxed, at 0 K", "program": "dft", "known_error": "In our tests of r²SCAN on semiconductors and insulators without moments, the bulk modulus was typically 6% from the measured one (167 crystals), and the shear modulus 4%, mostly too high (57)."}, "notes": ["The constants are the independent ones, in Voigt's notation, with x along a and y in the plane of a and b.", "The first three moduli are a polycrystal's, as Hill's means of Reuss's and Voigt's bounds, and they give the sound speeds and the Debye temperature. The hydrostatic bulk modulus is a single crystal's, in the limit of zero pressure. The minimum conductivity is Cahill's estimate of what vibrations alone would carry in the same solid fully disordered, at high temperature, and isn't the crystal's.", "An elastically stable crystal can still have unstable vibrations.", "The values leave out spin–orbit coupling.", "The remaining notes are on the crystal's structure and ground state.", "In a chromate or an alkali metal's vanadate, the gap in r²SCAN can be too wide, as four were by 15 to 23% in our tests."], "structure": {"cell": {"a": 5.864, "b": 8.71, "c": 16.571}, "sites": [["K", "4a", 0.186, 0.1683, 0.2577], ["V", "4a", 0.2056, 0.4971, 0.5908], ["H", "4a", -0.0141, 0.0626, 0.6708], ["H", "4a", 0.1357, 0.1742, 0.7239], ["I", "4a", 0.1439, 0.8709, 0.0653], ["I", "4a", 0.2249, 0.2633, 0.9013], ["O", "4a", 0.0545, 0.1651, 0.6716], ["O", "4a", 0.0202, 0.4784, 0.363], ["O", "4a", 0.0214, 0.8707, 0.6296], ["O", "4a", 0.078, 0.0915, 0.9468], ["O", "4a", 0.0824, 0.6789, 0.1065], ["O", "4a", 0.0879, 0.3424, 0.511], ["O", "4a", 0.1101, 0.381, 0.0528], ["O", "4a", 0.1716, 0.5295, 0.6859], ["O", "4a", 0.1926, 0.8171, 0.3057]], "relaxed_in": "r²SCAN", "starting_structure": "a measured one from the Crystallography Open Database"}, "values": {"bulk_modulus_GPa": 25.7, "shear_modulus_GPa": 13.2, "young_modulus_GPa": 33.9, "poisson_ratio": 0.28, "elastically_stable": true, "elastic_constants_GPa": {"C11": 31.0, "C12": 22.8, "C13": 16.4, "C22": 48.4, "C23": 14.2, "C33": 48.7, "C44": 8.7, "C55": 20.2, "C66": 18.5}, "density_g_per_cm3": 3.84, "hydrostatic_bulk_modulus_GPa": 25.2, "bulk_modulus_bounds_GPa": [25.2, 26.1], "shear_modulus_bounds_GPa": [12.0, 14.5], "universal_anisotropy_index": 1.1, "bulk_over_shear_modulus": 1.94, "young_moduli_along_x_y_z_GPa": [18.1, 31.5, 39.9], "linear_compressibilities_along_x_y_z_per_TPa": [20.7, 7.59, 11.4], "longitudinal_sound_speed_km_per_s": 3.36, "transverse_sound_speed_km_per_s": 1.86, "mean_sound_speed_km_per_s": 2.07, "debye_temperature_K": 255, "minimum_lattice_thermal_conductivity_W_per_m_K": 0.67}, "ground_state": {"method": "r²SCAN", "program": "dft", "energy_above_hull_meV_per_atom": 0, "magnetic_order": "none"}, "run_times": {"this_property": ["r²SCAN relaxation in a fixed cell for the elastic constants, 7 runs (60 atoms, 24 k-points): from 48 s (4 steps) to 7.2 min (9 steps) on 16 vCPUs (Intel Xeon), summing to 28 min."]}}